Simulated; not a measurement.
{"formula": "Yb2Mn2O7", "space_group": "Fd-3m", "property": "band gap", "method": {"name": "HSE06, without phonons or spin–orbit coupling", "program": "dft", "known_error": "In our tests on 44 magnetic insulators of 3d metals, HSE06 missed the measured gap, mostly an edge of absorption, by 0.7 eV on average, and was usually too wide."}, "notes": ["Excitations within a partly filled d shell can absorb light far below this gap.", "Spin–orbit coupling, which is left out, splits a partly filled f shell, and may change this gap markedly.", "The remaining notes are on the crystal's structure and ground state.", "r²SCAN binds trivalent Yb too weakly, by about 0.6 eV for each Yb atom beyond its usual error, and divalent YbCl₂ by 0.4, in our tests against measurement. It also puts Yb's filled 4f levels too high, which narrows the gap of a compound of divalent Yb or closes it.", "r²SCAN+U can choose the wrong magnetic order, or give one to a crystal that really has none."], "values": {"band_gap_eV": 2.72, "gap_type": "direct", "valence_top_at": "Γ", "conduction_bottom_at": "Γ", "least_direct_gap_eV": 2.72, "band_gap_with_spin_orbit_eV": null, "sizes_of_the_largest_moments_within_atomic_spheres_μB": {"Mn": 2.7, "Yb": 0.98}}, "structure": {"origin_choice": 2, "cell": {"a": 9.825}, "sites": [["Yb", "16c", 0, 0, 0], ["Mn", "16d", 0.5, 0.5, 0.5], ["O", "8a", 0.125, 0.125, 0.125], ["O", "48f", 0.42, 0.125, 0.125]], "relaxed_in": "r²SCAN+U (U = 1.7 eV on Mn)", "starting_structure": "a guess, made by putting other elements into another crystal's structure, and relaxing or resizing it with learned potentials"}, "ground_state": {"method": "r²SCAN+U", "program": "dft", "energy_above_hull_meV_per_atom": 0, "band_gap_eV": 0.79, "band_gap_with_spin_orbit_eV": 0.62, "magnetic_order": "ferromagnetic"}, "notes_on_the_results": {"notes": ["Both edges belong to the majority spin.", "HSE06 with spin–orbit coupling isn't set up here for magnets. The change that the coupling makes in r²SCAN+U would leave a gap of 2.56 eV, but what it does to this partly filled shell there needn't hold in HSE06."]}, "run_times": {"this_property": ["HSE06 single point with band energies (22 atoms, 3×3×3 k-mesh, bands at 3 k-points, spin-polarised): 3.5 min on 16 vCPUs (Intel Xeon)."]}}